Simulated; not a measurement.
{"formula": "RbCaMn2Br8", "space_group": "P-3", "property": "plasma frequency and Fermi velocity", "method": {"name": "r²SCAN+U+rVV10 (U = 1.7 eV on Mn)", "program": "The DFT code and BoltzTraP2 26.3.1", "known_error": "In our tests on 28 metals, its plasma frequencies missed the measured ones by 13% in the median and were mostly too high, most of all in the magnets Fe and FeSn, at 1.7 and 2.6 times the measured."}, "notes": ["BoltzTraP2 interpolated the bands from 266 irreducible k-points. The sums over the Fermi surface are at 300 K, without spin–orbit coupling. The plasma frequency is Drude's, unscreened. All electrons are taken to have one mean free path λ, which isn't calculated. Correlations that make electrons heavier are left out.", "These figures depend on the U, and this method can leave a real Mott insulator metallic.", "These are the figures of the magnetic order that is given, and can change much with that order.", "The remaining notes are on the crystal's structure and ground state.", "r²SCAN+U+rVV10 can choose the wrong magnetic order, or give one to a crystal that really has none."], "caution": "The crystal's structure or ground state is in some doubt; see the notes after the results.", "structure": {"cell": {"a": 6.798, "c": 9.716}, "sites": [["Rb", "1a", 0, 0, 0], ["Ca", "1b", 0, 0, 0.5], ["Mn", "2d", "1/3", "2/3", 0.2487], ["Br", "2d", "1/3", "2/3", -0.0028], ["Br", "6g", 0.0218, 0.3442, 0.6794]], "relaxed_in": "r²SCAN+U+rVV10 (U = 1.7 eV on Mn)", "starting_structure": "a calculated one from the Alexandria database"}, "values": {"plasma_frequency_eV": 0.78, "rms_fermi_velocity_1e5_m_per_s": 0.95, "resistivity_times_mean_free_path_1e-16_ohm_m2": 84.8, "lowest_plasma_frequency_eV": 0.72, "highest_plasma_frequency_eV": 0.81, "resistivity_times_mean_free_path_along_best_axis_1e-16_ohm_m2": 81.0, "resistivity_times_mean_free_path_along_worst_axis_1e-16_ohm_m2": 93.7, "spin_polarisation_of_current_percent": 100}, "ground_state": {"method": "r²SCAN+U+rVV10", "program": "dft", "energy_above_hull_meV_per_atom": 117, "magnetic_order": "ferromagnetic"}, "notes_on_the_results": {"notes": ["The plasma frequency is 0.81 eV in the ab plane and 0.72 along c, with a root mean square of 0.78.", "The resistivity times λ is 81.0 × 10⁻¹⁶ Ω m² in the ab plane and 93.7 along c, with a harmonic mean of 84.8.", "The mean plasma frequency is 0.78 eV for the majority spin and 0.00 eV for the minority spin, which add in squares. In these sums the two spins have 0.84 and 0.00 states per eV and atom. With one relaxation time, the current's spin polarisation is 100%, in favour of the majority spin.", "The remaining notes are on the crystal's structure and ground state.", "The ground state's Fermi level lies about 0.1 eV below a gap of about 4.0 eV, with 1 hole between them for every 12 atoms.", "The crystal comes out as a metal with its U, which suits insulators: a U favours moments, and an order of charges or orbitals that would open a gap can be missed."]}, "run_times": {"this_property": ["r²SCAN+U+rVV10 single point with band energies, 5 runs (12 atoms, 288 k-points, spin-polarised): from 28 s (bands at 38 k-points) to 1.8 min (bands at 320 k-points) on 16 vCPUs, summing to 5.2 min.", "BoltzTraP2, band interpolation and Boltzmann transport, 3 runs (12 atoms, 8 bands): from 3 s (266 irreducible k-points) to 4 s (116 irreducible k-points) on 4 vCPUs (AMD EPYC), summing to 11 s.", "Together these used 85 vCPU-minutes."]}}